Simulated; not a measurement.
{"material": "amorphous ZnSnO₃", "defect": "Hf in place of Sn", "method": "These results are calculated by density functional theory, in the hybrid HSE06 unless a key names another functional. The film is modelled by 6 periodic cells, with no surface, which were chosen from 8 for a low energy and a wide gap. First the learned potential PET-MAD-S 1.6 quenched them from the melt at about 60 K/ps, with springs to keep hot anions from pairing. r²SCAN then aged each by keeping whichever of over 100 local disturbances lowered it, and r²SCAN+rVV10 relaxed it to zero stress. Plain r²SCAN then relaxed its atoms once more. Each site is a random Sn atom of a cell. The film only relaxes about the defect, and isn't melted or annealed with it, so an impurity that was there during growth may be bonded otherwise. Our plane-wave PAW DFT code relaxed each charge at fixed volume and spin, first in r²SCAN (500 eV) from distorted starts and from the neighbouring charges' structures, and then in HSE06 (450 eV) from the best of those, at the k-point (¼, ¼, ¼), with Γ too for the band edges. Spin–orbit coupling and zero-point motion are left out. Charged cells have Kumagai and Oba's correction, and vertical levels that of Gake et al., both in our own code, with the film's dielectric constants from perturbation theory in r²SCAN, at Γ in one to three of its cells.", "known_error": "In our tests, mostly on vacancies, H and main-group guests in oxides and nitrides, a site's thermodynamic level in HSE06 moved by 0.05 eV in VASP at the same structures (root mean square), by 0.2 in a cell four times as large, and by 0.2 with 60% more starts, which moved a mean of six sites by 0.1. Most hardly moved, and a few by 1 eV or more. Those starts moved HSE06's vertical levels by 0.4 eV, and formation energies in both HSE06 and r²SCAN by 0.2, apart from two sites in Si₃N₄. Where we compared them, HSE06's gaps of such cells lay from about 1.5 eV under measured ones (SiO₂ and AlN) to about 1 over (Nb₂O₅), so whether a level near an edge is in a real film's gap isn't settled.", "check_against_measurements": "In HSE06, eleven vertical levels in amorphous oxides were 0.9 eV from measured absorption, photoemission and detrapping energies (root mean square), which misses our bar of 0.6, though an absorption also has the attraction that these leave out. The error in a change was 1.2 eV, against 2.1 for predicting none. HSE06's thermodynamic levels in two silicate glasses failed against redox potentials in melts: under 80% of pairs were in order, and changes were worse than predicting none. A melt compensates each charge and these cells don't, and the errors follow the defect's charge, by about 1 eV for each unit.", "definitions": "A level is the Fermi level at which two relaxed charges are equal in energy, whatever barrier lies between them. A vertical level keeps the atoms of its first charge, and has no attraction between electron and hole. Each method's edges are its own highest filled and lowest empty levels of the same cell with nothing added. They can be tail states, and they and the film's own traps can lie on the miscoordinated atoms that a fast quench leaves. U is the level at which a charge gains an electron less that at which it loses one. It is given only at sites where every carrier is on or beside the defect, and the spin on the Hf changes in both steps with no bond between anions made or broken, so its mean needn't be the difference of the mean levels. A carrier counts as spread if under about half of it lies in a sphere of 15 atoms' volume. So small a cell can't hold a shallow, hydrogen-like state. A state with no unpaired electron is spin-restricted. Each method has its own state of each charge, which is the lowest that it found, except that one with a spread carrier has to be 0.7 eV lower to count, and one with a carrier trapped elsewhere 0.5 eV. Charges that weren't tried can be lower, as the film itself can trap further carriers. A bond is any contact within 0.45 Å of the covalent radii's sum that no third atom bridges at over 80°. Formation energies have the Fermi level at the method's own valence edge, and exchange atoms with hcp Hf and grey Sn. They leave out what the glass itself gained, where undoing the defect shows a gain. If the Hf held all the change, its formal valence would be the charge plus 4. An atom's spin or share is that in its Voronoi cell.", "charges_tried": ["+1", "0", "−1"], "site": "2 of 6", "place_angstrom": [0.85, 4.44, 0.28], "bonds_of_the_Sn_that_was_there_in_r2scan": "O at 1.97, O at 2.01, O at 2.02, O at 2.03, O at 2.03 Å", "the_host_cells_atoms_by_number_of_bonds_in_r2scan": {"O": {"3": 45, "4": 18}, "Sn": {"5": 6, "6": 15}, "Zn": {"3": 1, "4": 16, "5": 4}}, "structure_before_relaxing_made_from_the_r2scan_host": {"lattice_angstrom": [[10.832, 0.157, 0.045], [0.161, 10.828, 0.126], [0.05, 0.124, 10.786]], "positions_angstrom": {"O1": [7.28, -0.57, 0.47], "O2": [10.28, 3.53, 4.04], "O3": [2.62, 6.85, 2.33], "O4": [10.74, 2.54, 8.62], "O5": [5.34, 1.03, 0.39], "O6": [4.28, 2.23, 5.21], "O7": [0.46, 10.65, 7.97], "O8": [9.92, 6.3, 5.51], "O9": [4.39, 8.04, 4.31], "O10": [1.92, 6.47, 4.87], "O11": [2.83, 9.47, 8.55], "O12": [0.17, 2.83, 1.3], "O13": [7.66, 4.17, 1.11], "O14": [9.12, 6.74, 0.62], "O15": [7.57, 5.59, 3.53], "O16": [1.75, 1.35, 4.8], "O17": [0.41, 8.41, 3.28], "O18": [4.75, 5.29, 4.32], "O19": [4.87, 3.87, 10.19], "O20": [6.71, 4.65, 6.32], "O21": [9.94, 0.94, 10.78], "O22": [2.7, 4.18, 1.03], "O23": [7.06, 5.13, 9.09], "O24": [1.08, 6.51, 10.76], "O25": [10.76, 5.83, 2.49], "O26": [5.93, 1.9, 8.03], "O27": [9.7, 0.95, 5.51], "O28": [4.84, 3.27, 2.33], "O29": [9.82, 4.44, -0.44], "O30": [8.26, 7.7, 7.91], "O31": [2.02, 3.95, 3.64], "O32": [3.64, 6.99, 9.78], "O33": [3.99, 10.4, 5.9], "O34": [1.18, 4.23, 6.24], "O35": [2.93, 9.92, 3.08], "O36": [1.48, 7.09, 7.54], "O37": [-1.18, 8.91, 6.09], "O38": [4.21, 9.32, 0.66], "O39": [2.71, 1.56, 2.23], "O40": [9.89, 5.79, 8.17], "O41": [9.67, 9.1, 1.05], "O42": [6.54, 8.41, 2.37], "O43": [10.62, 8.41, 9.11], "O44": [4.95, 7.73, 7.36], "O45": [5.39, 0.21, 3.29], "O46": [6.78, 7.31, 10.35], "O47": [8.55, 10.86, 8.56], "O48": [5.07, 6.04, 1.7], "O49": [1.81, 4.07, 9.32], "O50": [3.94, 4.8, 7.3], "O51": [1.45, 9.39, 5.44], "O52": [8.63, 10.2, 3.62], "O53": [1.51, 9.02, 11.17], "O54": [6.7, 10.35, 6.12], "O55": [0.16, 11.2, 2.95], "O56": [2.75, 1.19, 10.45], "O57": [2.77, 1.43, 7.46], "O58": [6.71, 7.42, 5.26], "O59": [8.24, 1.8, 1.86], "O60": [7.07, 2.43, 4.32], "O61": [7.81, 2.42, 9.65], "O62": [5.51, -0.72, 8.87], "O63": [8.64, 2.92, 6.92], "Sn64": [5.4, 8.87, 5.83], "Sn65": [10.45, 10.08, 4.61], "Sn66": [9.1, 2.76, 0.29], "Sn67": [3.53, 0.73, 3.95], "Sn68": [3.55, 4.93, 2.71], "Sn69": [5.7, 10.12, 1.67], "Sn70": [0.89, 2.21, 3.1], "Sn71": [9.3, 10.88, 1.84], "Sn72": [7.09, 3.52, 8.0], "Sn73": [5.95, 6.79, 3.45], "Sn74": [2.37, 8.17, 3.92], "Sn75": [1.81, 7.9, 9.37], "Sn76": [9.7, 1.3, 7.5], "Sn77": [2.15, 10.49, 6.96], "Sn78": [6.75, 0.69, 9.56], "Sn79": [0.47, 5.12, 4.43], "Sn80": [0.2, 7.51, 1.44], "Sn81": [3.96, 2.6, 11.47], "Sn82": [10.29, 7.51, 7.21], "Sn83": [8.54, 6.44, 9.51], "Zn84": [8.84, 2.72, 4.95], "Zn85": [5.46, 8.07, 9.18], "Zn86": [2.52, 2.88, 5.98], "Zn87": [5.37, 5.97, 6.77], "Zn88": [6.1, 5.05, 0.19], "Zn89": [3.61, 4.97, 9.21], "Zn90": [3.83, 7.4, 0.88], "Zn91": [5.63, 3.63, 4.93], "Zn92": [4.76, 1.12, 6.81], "Zn93": [10.32, 10.14, 9.84], "Zn94": [1.72, 2.03, 9.06], "Zn95": [7.82, 8.21, 0.88], "Zn96": [8.82, 5.42, 2.09], "Zn97": [2.51, 5.79, 6.59], "Zn98": [2.32, 10.43, 1.28], "Zn99": [7.88, -1.35, 7.1], "Zn100": [8.05, 5.95, 5.42], "Zn101": [3.93, 10.55, 9.74], "Zn102": [11.06, 4.34, 8.01], "Zn103": [6.79, 3.03, 2.44], "Zn104": [7.26, 11.3, 4.49], "Hf105": [0.85, 4.44, 0.28]}}, "gap_in_hse06_ev": 2.52, "gap_in_r2scan_ev": 1.28, "levels": [{"charges": "+1/0", "above_valence_edge_in_hse06_ev": 0.95, "below_conduction_edge_in_hse06_ev": 1.57, "above_valence_edge_in_r2scan_ev": 0.08, "notes_on_hse06": ["Here a carrier lies mainly on the film's atoms beyond the defect's first neighbours at charge +1, in a trap that the film has anyway or that the defect made."]}, {"charges": "0/−1", "above_valence_edge_in_hse06_ev": null, "below_conduction_edge_in_hse06_ev": null, "notes_on_hse06": ["Here there is no value, as a carrier is spread over the cell at charge −1."]}], "states_in_hse06": [{"charge": "+1", "unpaired_electrons": 1, "carriers": "some trapped elsewhere in the film", "lowest_of_the_charges_tried_at_fermi_levels": "below 0.95 eV", "formation_energy_in_r2scan_ev": -5.65, "correction_included_in_hse06_ev": 0.22, "bonds_of_the_added_Hf": "O at 1.99, O at 2.03, O at 2.03, O at 2.06, O at 2.09, O at 2.43 Å", "atoms_with_most_spin": [{"atom": "O13", "spin": 0.81, "from_the_added_atom_angstrom": 4.5, "bonds": "Zn at 1.97, Zn at 2.00, Zn at 2.00 Å"}, {"atom": "O15", "spin": 0.15, "from_the_added_atom_angstrom": 5.1, "bonds": "Zn at 1.98, Zn at 2.01, Sn at 2.02 Å"}], "other_minima": [{"uncorrected_energy_over_this_in_hse06_ev": 0.38, "unpaired_electrons": 1}], "unpaired_electrons_tried_in_either_method": [1], "starts": {"HSE06": 3, "r²SCAN": 14}, "largest_force_ev_per_angstrom": 0.04, "relaxed_positions_of_atoms_that_moved_over_0.15_angstrom": {"O3": [2.33, 7.22, 2.21], "O4": [10.59, 2.6, 8.9], "O7": [0.6, 10.9, 8.1], "O12": [0.37, 2.72, 1.24], "O13": [7.25, 4.47, 1.3], "O14": [9.01, 6.81, 0.47], "O15": [7.6, 5.71, 3.34], "O17": [0.34, 8.42, 3.44], "O21": [10.08, 0.74, 10.84], "O29": [9.69, 4.45, -0.02], "O36": [1.42, 6.94, 7.52], "O41": [9.68, 9.03, 1.26], "O43": [10.67, 8.48, 8.95], "O46": [6.6, 7.3, 10.36], "O48": [4.82, 6.1, 1.81], "O53": [1.44, 9.19, 11.03], "O59": [8.38, 1.91, 1.63], "Sn66": [9.5, 2.52, 0.02], "Sn68": [3.66, 4.71, 2.8], "Sn80": [0.39, 7.63, 1.54], "Sn83": [8.36, 6.47, 9.48], "Zn88": [5.85, 5.26, 0.12], "Zn93": [10.62, 10.06, 9.94], "Zn96": [8.91, 5.44, 1.87], "Zn103": [6.84, 2.85, 2.35], "Hf105": [0.85, 4.57, 0.39]}}, {"charge": "0", "unpaired_electrons": 0, "lowest_of_the_charges_tried_at_fermi_levels": "above 0.95 eV", "formation_energy_in_r2scan_ev": -5.57, "bonds_of_the_added_Hf": "O at 1.98, O at 2.00, O at 2.02, O at 2.04, O at 2.08, O at 2.65 Å", "unpaired_electrons_tried_in_either_method": [0], "starts": {"HSE06": 1, "r²SCAN": 8}, "largest_force_ev_per_angstrom": 0.039}, {"charge": "−1", "unpaired_electrons": 1, "carriers": "some spread over the cell", "bonds_of_the_added_Hf": "O at 1.98, O at 2.00, O at 2.02, O at 2.04, O at 2.08, O at 2.63 Å", "atoms_with_most_spin": [{"atom": "Sn69", "spin": 0.03, "from_the_added_atom_angstrom": 7.1, "bonds": "O at 1.97, O at 1.97, O at 2.02, O at 2.04, O at 2.10 Å"}], "unpaired_electrons_tried_in_either_method": [1], "starts": {"HSE06": 2, "r²SCAN": 7}, "largest_force_ev_per_angstrom": 0.051}]}